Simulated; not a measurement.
{"formula": "Ca2LaCu2Al7", "space_group": "R-3m", "property": "optical response and colour of a metal", "method": {"name": "r²SCAN", "program": "dft", "known_error": "In our tests on 21 metals, its reflectance near 633 nm missed the measured one by 4 percentage points in the median, but by 19 to 28 in copper, TiN and AuAl₂, and in an earlier test by 38 in VN."}, "notes": ["The spectrum is that of independent particles, without local fields or spin–orbit coupling. The free electrons' damping isn't calculated, but taken as 0.1 eV. The transitions between bands are smeared by 0.1 eV, and their lifetimes, which would smooth peaks and dips, are left out.", "A reflectance is a flat surface's at normal incidence, and the colour is that of its mirror reflection in daylight. They and ε are means over polarisations. The film is free-standing and has that mean ε, and the sunlight is AM1.5G. The sphere is far smaller than the wavelength, and a value for a range is a mean over photon energy.", "r²SCAN misplaces the f levels of La, so the transitions from or to them are unreliable.", "The lowest plasmon is taken as the first energy at which ε₁ rises through zero with an ε₂ under 2, or under 5 if that zero is sharp. The strongest peak of energy loss can lie far higher. Over 8 eV ε₁ often grazes zero, so the plasmon can be many eV wide, and another zero could have counted. Its energy hasn't been tested against measurement."], "structure": {"cell": {"a": 5.576, "c": 25.867}, "sites": [["Ca", "6c", 0, 0, 0.1428], ["La", "3a", 0, 0, 0], ["Cu", "6c", 0, 0, 0.3353], ["Al", "3b", 0, 0, 0.5], ["Al", "18h", 0.1645, 0.8355, 0.2557]], "relaxed_in": "r²SCAN", "starting_structure": "a calculated one from the Open Quantum Materials Database"}, "values": {"unscreened_plasma_energy_of_free_electrons_eV": 4.01, "least_unscreened_plasma_energy_over_polarisations_eV": 3.3, "polarisation_of_plasmon_and_onset": "across c", "lowest_plasmon_eV": 13.58, "interband_onset_eV": null, "reflectance_percent": {"450 nm": 58, "550 nm": 61, "633 nm": 61, "650 nm": 61}, "permittivity_at_633_nm": {"ε1": -5.7, "ε2": 24}, "interband_ε2": {"0.5 eV": 83, "0.75 eV": 43, "1 eV": 39, "1.25 eV": 37, "1.5 eV": 30, "2 eV": 23, "3 eV": 14, "5 eV": 6.3}, "plasmonic_quality_−ε1/ε2_at_633_nm": 0.24, "colour_CIELAB": {"L*": 82, "a*": -1, "b*": 3, "C*": 3}, "sunlight_absorbed_by_an_opaque_piece_percent": 36, "daylight_through_a_10_nm_film_percent": 20, "width_of_hyperbolic_range_eV": 0.0, "absorption_of_a_small_sphere_in_water_um2_per_um3": {"400 to 700 nm": 15, "700 to 1350 nm": 4.4}, "mean_interband_ε2_from_800_to_2500_nm": 42}, "ground_state": {"method": "r²SCAN", "program": "dft", "energy_above_hull_meV_per_atom": 7, "magnetic_order": "none"}, "notes_on_the_results": {"notes": ["The free electrons' plasma energy is 4.01 eV (4.3 across c and 3.3 along c). The plasmon is given for light polarised across c, where the crystal conducts best. With the transitions between bands, the lowest plasmon lies at 13.58 eV, where that polarisation's ε₁ rises through zero and ε₂, with the free electrons' part, is 0.27.", "For light polarised across c, the ε₂ of the transitions between bands is already over 1 at 0.3 eV, the lowest energy that is looked at, so no onset is given. A clear window, in which it stays under 1 just above the plasmon, is looked for only where the plasmon lies under 5 eV.", "At 633 nm, depending on the polarisation, it reflects 63% across c and 58% along c, a contrast of 5 points.", "The absorption of a small sphere of it in water has no strong, clear peak between 0.5 and 5 eV, but rises to 80 μm² per μm³ by 5 eV. The sphere's plasmon needs ε₁ near −3.5 and a small ε₂.", "From 0.74 eV to 1.07 eV, ε₁ is negative for one polarisation and positive for another. But to count as hyperbolic it has to be larger in size than ε₂ in both, and no such range is 0.05 eV wide. Within that stretch it comes nearest at 0.88 eV, where ε is −18 + 39i across c and 13 + 48i along c."]}, "run_times": {"this_property": ["r²SCAN single point with independent-particle optics (12 atoms, 256 k-points, 138 bands, k·p interpolation between the k-points): 94 s on 4 vCPUs (AMD EPYC)."]}}